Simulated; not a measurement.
{"material": "amorphous Si₇₉Al₂₁ oxynitride with 60% N", "nominal_atomic_percent": {"Al": 8.54, "N": 35.59, "O": 23.72, "Si": 32.14}, "how_its_cells_were_made": "The learned potential PET-MAD-S 1.6 cooled 6 melts of about 98 atoms (starting temperature 3800 to 4400 K) at 83 to 96 K/ps, with its pressure corrected to DFT's, to 45% of their starting temperature, and then to 300 K in a few ps. VASP, in r²SCAN+rVV10 without spin, then relaxed each glass's atoms and volume at 0 K. Springs kept the hot anions from pairing. So fast a quench leaves more disorder than a real glass has, and the composition may really crystallise or unmix.", "cell": "Number 3 of 6. One cell's values scatter about the glass's.", "atoms_in_the_cell": {"Al": 8, "N": 34, "O": 23, "Si": 31}, "structure": {"method": "A learned potential's quench, last relaxed in r²SCAN+rVV10 by our DFT code.", "cubic_cell_side_angstrom": 10.251, "positions_angstrom": {"Al": [[8.34, 8.5, 4.24], [9.38, 7.86, 6.88], [9.79, 9.5, 1.6], [7.99, 5.91, 5.44], [0.56, 4.11, 4.34], [4.4, 3.99, 0.93], [8.23, 5.07, 0.04], [2.28, 5.18, 9.0]], "N": [[4.68, 2.2, 0.17], [0.65, 3.51, 2.63], [1.49, 1.02, 3.84], [5.18, 1.52, 2.76], [7.25, 10.03, 3.77], [9.46, 1.02, 2.22], [4.56, 9.24, 4.38], [3.56, 7.48, 2.24], [5.9, 10.11, 6.71], [6.95, 8.67, 8.86], [0.97, 7.71, 6.58], [5.79, 4.34, 2.06], [7.58, 2.55, 2.95], [1.29, 4.74, 7.55], [5.09, 9.6, 1.62], [7.1, 0.75, 0.74], [9.08, 3.4, 7.56], [7.12, 2.36, 5.97], [0.07, 1.51, 9.11], [2.05, 3.33, 5.23], [5.42, 7.32, 7.42], [0.85, 6.24, 1.92], [9.56, 6.77, 4.29], [1.96, 7.96, 3.97], [5.24, 2.57, 7.51], [8.34, 5.6, 1.78], [3.28, 9.34, 7.16], [6.39, 5.09, 6.31], [9.31, 1.56, 5.01], [7.7, 1.1, 8.43], [1.34, 0.88, 6.36], [8.39, 3.16, 0.1], [7.74, 7.97, 5.98], [1.39, 3.97, 10.18]], "O": [[3.82, 1.2, 5.63], [9.18, 9.62, 10.13], [3.9, 4.3, 9.32], [3.73, 5.13, 6.71], [9.12, 6.06, 6.91], [7.01, 6.07, 3.99], [5.21, 3.41, 4.6], [9.88, 9.32, 4.72], [2.7, 1.78, 8.66], [1.15, 8.9, 1.47], [8.91, 8.2, 2.37], [9.59, 5.51, 9.3], [6.14, 7.15, 1.9], [3.05, 4.63, 1.78], [6.79, 5.86, 9.55], [4.74, 7.53, 10.02], [1.48, 9.57, 8.72], [1.62, 1.52, 1.05], [9.43, 9.41, 7.65], [4.34, 6.73, 4.94], [9.14, 4.2, 5.08], [1.47, 5.59, 5.0], [2.43, 6.96, 8.81]], "Si": [[0.87, 7.17, 4.97], [8.25, 1.16, 3.7], [0.82, 1.82, 2.47], [5.04, 6.09, 6.29], [5.87, 3.52, 6.1], [4.29, 2.72, 8.89], [6.01, 7.18, 9.07], [1.85, 7.66, 2.24], [4.39, 9.93, 5.94], [9.88, 4.93, 7.84], [2.36, 1.73, 5.15], [6.51, 1.36, 7.21], [7.53, 10.08, 9.62], [2.25, 4.67, 6.19], [5.91, 3.02, 3.17], [8.73, 2.87, 5.95], [10.15, 10.1, 8.86], [1.45, 4.6, 1.57], [5.39, 0.98, 1.13], [8.12, 2.06, 1.37], [6.76, 5.74, 2.45], [3.67, 7.81, 3.94], [8.8, 2.38, 8.89], [1.37, 2.33, 9.9], [2.29, 0.42, 7.64], [2.15, 8.09, 7.72], [9.47, 6.58, 2.53], [4.88, 7.95, 1.32], [6.6, 8.57, 7.09], [0.34, 0.45, 5.05], [5.58, 10.12, 3.26]]}}, "density": {"method": "The volume that VASP's r²SCAN+rVV10 gave after the learned potential's quench.", "known_error": "It was 4% from the measured density (root mean square) in 45 oxide glasses and dense films.", "g_per_cm3": 2.98}, "thermal_conductivity": {"method": "Calculated by the harmonic theory of Allen and Feldman, in r²SCAN+rVV10 without spin, by our plane-wave PAW DFT code. That relaxed the cell's atoms again at its volume, to 0.003 eV/Å, and found its force constants by perturbation theory, at 500 eV and Γ. They were interpolated to 4×4×4 wavevectors, with the long-ranged forces of the Born charges. A mode's diffusivity sums its couplings to the others by the heat flux, and we gave that sum's delta function a Gaussian's standard deviation of 1.8 meV, which is four spacings of the lower half of the modes. The modes have Bose–Einstein statistics, and the structure is frozen at every temperature. Anharmonicity, the long free paths of sound waves, any electrons' heat and a film's interfaces are left out.", "known_error": "It usually reads low, and it failed its check on films. For about 55 bulk oxide glasses at room temperature, it gave a median 0.8 of the measured value, and 0.65 to 1.1 for eight in ten. About a quarter of those were measured as diffusivities, which we multiplied by our own heat capacities. For 19 oxide and nitride films the median was 0.8 too, but that range was 0.5 to 1.6, and it predicted the changes between one laboratory's films no better than assuming none. In–Zn and In–Ga–Zn oxides read 0.45 to 0.75, and no oxide of Hf or Zr could be checked. Other temperatures are nearly unchecked, and the cold values can be much lower still, as Si₃N₄'s was at 100 K.", "cautions": ["Some of these results are doubtful; see the notes after them."], "at_300_k_w_per_m_k": 1.28, "along_x_y_and_z_at_300_k_w_per_m_k": [1.16, 1.36, 1.31], "by_temperature_w_per_m_k": {"100 K": 0.486, "150 K": 0.771, "200 K": 0.989, "250 K": 1.15, "300 K": 1.28, "400 K": 1.44, "500 K": 1.54, "600 K": 1.61}, "notes_on_the_results": {"cautions": ["In this cell, halving or doubling the Gaussian changes the value at 100 K by 16%."]}}, "dielectric_response": {"method": "Perturbation theory in r²SCAN+rVV10 by our DFT code, on a shifted 2×2×2 mesh, with the ions' part from the harmonic modes at Γ. One soft mode can dominate that part in a cell.", "known_error": "These weren't themselves checked against measurements. In 356 oxide cells both constants were a median 2% above those of a method in VASP, whose static constant erred by about 25% against measured oxides. That one was 1.6 to 1.8 times too high for five of nine films with much La or Zr, and only 0.4 to 0.6 of the four highest measured constants, those of Nb₂O₅, SrTa₂O₆, LaLuO₃ and a bismuth borate.", "electronic_dielectric_constant": 3.45, "static_dielectric_constant": 7.68, "mean_born_charges_e": {"Al": 2.92, "N": -2.28, "O": -1.97, "Si": 3.22}}, "run_times": ["r²SCAN+rVV10 relaxation, perturbation theory with a field and Allen–Feldman sums in our DFT code (96 atoms): 319 s on 16 vCPUs (AMD EPYC)."]}